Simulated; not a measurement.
{"property": "XPS core-level shifts at a defect", "host": "β-Ga₂O₃", "formula": "Ga2O3", "space_group": "C2/m", "defect": "Li on a site of Ga next to a vacancy of O", "symbol": "Li_Ga–v_O(0)", "charge": 0, "series": ["Core-level shifts of Li in β-Ga₂O₃", "Core-level shifts of the host's atoms around a guest on a site of Ga next to a vacancy of O in β-Ga₂O₃"], "method": "Every value is calculated by DFT, and not measured, in the plane-wave PAW program VASP 6.6.1. The cell has 170 sites, on a lattice from r²SCAN in our DFT code, with one mean-value k-point, a cutoff of 410 eV, a finer grid for the density than usual and the PAW files Ga_d_GW, Li_GW and O. The start is the lowest state of this charge in an earlier search of many sites, shapes and spins, in r²SCAN and HSE06. Its relaxation is in the meta-GGA r²SCAN, as a closed shell. That state's bonds, charges and core levels are used to choose at most three atoms, within 5.5 Å of the defect. On that structure, r²SCAN, the screened hybrid HSE06 and the GGA PBEsol give each one's binding energy as the difference of two total energies (ΔSCF), without and with a whole core hole. Its electron leaves the cell, the valence electrons relax, and the atoms and the other core electrons are held. The hole has no spin, and there is no spin–orbit coupling. Such an energy holds a constant of the PAW file, so only its shift is given, from a reference in the same supercell. Our own code aligns each cell with the perfect one by its far atoms' core levels, and takes out the potential of a charged defect's images, as Kumagai and Oba's point charges (Phys. Rev. B 89, 195205) in the crystal's calculated static permittivity. Bader charges are from critic2, with the smooth valence density summed in the whole density's basins, so they can differ from all-electron ones. The warm-ups start from neutral atoms' density, which in a charged cell draws a harmless warning from VASP's mixer (BRMIX).", "definitions": "A positive shift is to a higher binding energy. It's that between two peaks of one sample, with one Fermi level, in the limit of few defects. A defect that moves the Fermi level also moves all the peaks together, which isn't counted. A charged defect's own potential is counted, with no screening by free carriers or by a nearby defect of the other sign. The initial-state part is from the Kohn–Sham core level in the ground state, and the screening part is the rest, which is negative where the electrons screen the hole better than at the reference. The final state is the one that an SCF with a closed shell reached, and there are no satellites, widths or intensities. Few atoms lie beside a dilute defect, so a shift doesn't show that its peak could be seen. A small v is a vacancy.", "lab_check": "This method missed its lab check, whose mark was a mean miss of 25%. On 36 shifts of a host's atom with one or two known bonds changed, r²SCAN's mean miss was 0.63 eV, or 56% of the measured shifts' mean size (59% in HSE06 and 52% in PBEsol). Of the 34 that were measured at 0.3 eV or more, it gave 33 the right sign and 1 almost no shift, but it gave the smaller shift of Si–H in silicon the wrong sign. All are lines of O, C, Si, Ge or As, so no metal's line was checked, and none was measured at a lone defect in a bulk crystal. They are of the same bond at a surface, at an interface or in a film, where its strain, screening and charge differ. Our shift was too large in 13 of the 14 where our defect was charged (mostly O–H), and too small in 15 of the 22 where it was neutral. On 6 shifts between two forms of a guest, mostly in heavily doped or implanted samples, r²SCAN's mean miss was 2.55 eV (89%), with every sign right. Most of that miss is from two shifts in SiO₂ between forms of opposite charge, which it made about 2.5 times too large.", "known_error": "In our tests in r²SCAN, a cell about twice as large moved 35 shifts at 16 charged defects by a mean 0.02 eV (1.5% of their mean size) and at most 0.08, and 12 shifts at 6 neutral ones by a mean 0.04 eV (6%) and at most 0.15, at a deep defect in silicon. A cutoff of 600 eV with harder PAW files for the light elements moved 20 shifts by a mean 0.01 eV (0.7%). Like atoms' core levels in the perfect cells differ by up to 0.04 eV, and mostly by under 0.01, so a shift of under 0.1 eV means little. Searching 61 defects again, with three times the random moves, found a lower state at 7 of their 183 stable charges (4%).", "lines": [{"line": "Li 1s", "atom": "Li1", "which": "the defect's own Li", "neighbours_in_r²SCAN": "3 O at 1.79 to 1.82 Å", "Bader_charge_in_r²SCAN_e": 0.84, "against": "the line of Li_Ga(-2) in the same crystal", "shift_eV": {"r²SCAN": 0.37, "HSE06": 0.39, "PBEsol": 0.44}, "agreement_between_methods": "The three methods agree on the sign. They span 0.07 eV, or 18% of their mean size.", "parts_in_r²SCAN_eV": {"initial_state": 0.48, "screening": -0.11}, "alignment_and_images_included_in_r²SCAN_eV": 0.56, "reference_sites_in_r²SCAN": [{"neighbours": "6 O at 1.98 to 2.26 Å", "Bader_charge_e": 0.87}]}, {"line": "O 1s", "atom": "O2", "which": "the O whose bonds the defect changes most, or one of several such, which is on or near a site of its own, 1.8 Å from the nearest part of the defect", "neighbours_in_r²SCAN": "2 Ga at 1.78 to 1.85 Å and 1 Li at 1.79 Å", "Bader_charge_in_r²SCAN_e": -1.33, "against": "the line of O on the same kind of site in the perfect crystal", "shift_eV": {"r²SCAN": -1.3, "HSE06": -1.33, "PBEsol": -1.26}, "shift_from_the_mean_line_of_all_its_sites_eV": {"r²SCAN": -1.18, "HSE06": -1.2, "PBEsol": -1.15}, "agreement_between_methods": "The three methods agree on the sign. They span 0.07 eV, or 5% of their mean size.", "parts_in_r²SCAN_eV": {"initial_state": -1.37, "screening": 0.07}, "alignment_and_images_included_in_r²SCAN_eV": -0.13, "reference_sites_in_r²SCAN": [{"share": 0.33, "neighbours": "4 Ga at 1.87 to 2.08 Å", "Bader_charge_e": -1.31, "shift_from_the_mean_eV": 0.1}, {"is_this_atom's": true, "share": 0.33, "neighbours": "3 Ga at 1.84 to 1.94 Å", "Bader_charge_e": -1.3, "shift_from_the_mean_eV": 0.12}, {"share": 0.33, "neighbours": "3 Ga at 1.84 to 1.94 Å", "Bader_charge_e": -1.3, "shift_from_the_mean_eV": -0.22}]}, {"line": "Ga 2p", "atom": "Ga5", "which": "the Ga whose bonds the defect changes most, or one of several such, which is on or near a site of its own, 2.2 Å from the nearest part of the defect", "neighbours_in_r²SCAN": "5 O at 1.89 to 2.03 Å", "Bader_charge_in_r²SCAN_e": 1.93, "against": "the line of Ga on the same kind of site in the perfect crystal", "shift_eV": {"r²SCAN": 0.65, "HSE06": 0.69, "PBEsol": 0.63}, "shift_from_the_mean_line_of_all_its_sites_eV": {"r²SCAN": 0.6, "HSE06": 0.64, "PBEsol": 0.56}, "agreement_between_methods": "The three methods agree on the sign. They span 0.06 eV, or 9% of their mean size.", "parts_in_r²SCAN_eV": {"initial_state": 0.72, "screening": -0.07}, "alignment_and_images_included_in_r²SCAN_eV": -0.13, "reference_sites_in_r²SCAN": [{"share": 0.5, "neighbours": "4 O at 1.84 to 1.87 Å", "Bader_charge_e": 1.91, "shift_from_the_mean_eV": 0.04}, {"is_this_atom's": true, "share": 0.5, "neighbours": "6 O at 1.94 to 2.08 Å", "Bader_charge_e": 2.0, "shift_from_the_mean_eV": -0.04}]}], "structure_in_r²SCAN": {"shape": "One Li lies 0.52 Å from a 4-fold site of Ga, with 3 O at 1.79 to 1.82 Å. A 3-fold site of O is empty, 2.35 Å from the Li. The empty site of O is of kind 3 of 3, which has 3 Ga at 1.84 to 1.94 Å in the perfect crystal. The site of Ga that holds Li is of kind 1 of 2, which has 4 O at 1.84 to 1.87 Å in the perfect crystal.", "largest_force_eV_per_Å": 0.03, "triplet_above_the_closed_shell_at_this_structure_and_k_point_eV": 3.28, "nearest_and_most_shifted_atoms": {"columns": "atom, x, y and z (Å from the defect's middle), Bader charge (e), and initial-state shift (eV; Ga 2p, Li 1s and O 1s) from its own site in the perfect crystal, or for one of the defect's own atoms from its reference", "rows": ["Li1 -0.308 -0.001 -1.134 +0.84 +0.48", "O2 -1.213 1.519 -0.866 -1.33 -1.37", "O3 -1.213 -1.525 -0.885 -1.33 -1.37", "O4 1.250 -0.005 -2.074 -1.33 -1.13", "Ga5 -0.119 1.704 2.477 +1.93 +0.72", "Ga6 -0.118 -1.711 2.475 +1.94 +0.72", "O7 -0.246 -0.003 3.568 -1.30 +0.68", "O8 1.781 1.468 2.910 -1.30 +0.31", "O9 1.785 -1.476 2.914 -1.31 +0.32", "O10 -1.918 -1.514 1.933 -1.29 +0.37", "O11 -1.922 1.513 1.941 -1.29 +0.36", "O12 -0.556 1.522 -3.682 -1.30 -0.11", "Ga13 -0.182 2.958 -0.632 +1.91 -0.40", "O14 -2.904 0.008 -2.654 -1.31 -0.17", "Ga15 -0.189 -2.967 -0.637 +1.91 -0.40", "O16 -0.568 -1.522 -3.718 -1.30 -0.08"]}, "references": {"Li_Ga(-2)": "One Li lies on a 6-fold site of Ga, with 6 O at 1.98 to 2.26 Å. The site of Ga that holds Li is of kind 2 of 2, which has 6 O at 1.94 to 2.07 Å in the perfect crystal."}, "primitive_cell_Å": ["0.0000 3.0398 0.0000", "-1.3888 0.0000 5.6410", "6.1283 -1.5199 0.0022"], "supercell_matrix": [[-2, -2, -1], [-4, 1, 0], [1, -1, -2]], "nearest_image_Å": 12.6}, "run_times": ["r²SCAN relaxation in VASP, with core levels and a triplet's single point, 2 runs (169 to 170 atoms): 1,922 to 3,212 s each on 16 vCPUs (AMD EPYC, Intel Xeon).", "r²SCAN relaxation of the perfect cell in VASP, with core levels (170 atoms): 1,010 s on 16 vCPUs (AMD EPYC).", "r²SCAN single point in VASP, and its Bader charges in critic2, 3 runs (169 to 170 atoms): 607 to 624 s each on 16 vCPUs (AMD EPYC, Intel Xeon).", "r²SCAN single points without a core hole and with each, in VASP, from a semilocal warm-up, 4 runs (169 to 170 atoms): 1,488 to 2,180 s each on 16 vCPUs (AMD EPYC).", "HSE06 single point without a core hole, in VASP, from a semilocal warm-up, 3 runs (169 to 170 atoms): 2,408 to 2,828 s each on 16 vCPUs (AMD EPYC).", "HSE06 single point with a core hole, in VASP, from a semilocal warm-up, 9 runs (169 to 170 atoms): 1,780 to 2,904 s each on 16 vCPUs (AMD EPYC, Intel Xeon).", "PBEsol single points without a core hole and with each, in VASP, from a semilocal warm-up, 4 runs (169 to 170 atoms): 421 to 1,067 s each on 16 vCPUs (AMD EPYC, Intel Xeon).", "PBEsol single point without a core hole, in VASP, from a semilocal warm-up (170 atoms): 371 s on 16 vCPUs (AMD EPYC)."]}